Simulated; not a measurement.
{"formula": "NbAsO4", "space_group": "Pna2_1", "property": "band gap", "method": {"name": "HSE06, without phonons or spin–orbit coupling, but for the values that name the coupling", "program": "dft"}, "notes": ["HSE06's band edges were sought on its k-mesh, at points where the ground state's bands lie at or near their edges, and where its own levels pointed to a narrower gap. So a place that symmetry doesn't fix is usually taken from those bands, and is only rough.", "Coordinates of k are in the reciprocal axes of the conventional cell."], "structure": {"cell": {"a": 5.477, "b": 4.931, "c": 11.917}, "sites": [["Nb", "4a", 0.1024, 0.0183, 0], ["As", "4a", 0.0766, 0.4097, 0.2519], ["O", "4a", 0.0895, 0.708, 0.4363], ["O", "4a", 0.1422, 0.2236, 0.5329], ["O", "4a", 0.1388, 0.8235, 0.8294], ["O", "4a", 0.1524, 0.1652, 0.1487]], "relaxed_in": "r²SCAN", "starting_structure": "a calculated one from the Materials Project"}, "values": {"band_gap_eV": 4.17, "gap_type": "indirect, but nearly direct", "valence_top_at": "near k = (0, 0.33, 0)", "conduction_bottom_at": "Γ", "least_direct_gap_eV": 4.2, "least_direct_gap_at": "Γ", "band_gap_with_spin_orbit_eV": 4.14}, "ground_state": {"method": "r²SCAN", "program": "dft", "energy_above_hull_meV_per_atom": 32, "band_gap_eV": 3.27, "magnetic_order": "none"}, "notes_on_the_results": {"notes": ["The gap with spin–orbit coupling is HSE06's, less the 0.03 eV that the coupling takes from the gap in r²SCAN on this structure.", "The remaining notes are on the crystal's structure and ground state.", "Another structure of this formula, one built by analogy with a form of BiNbO₄, in space group P-1, lies 13 meV per atom below the crystal."], "on_the_method": {"known_error": "In our tests on 35 oxides of early transition metals to which it gave over 4 eV, HSE06's gap was always wider than the measured one, mostly an edge of absorption, by 1.0 eV on average."}}, "run_times": {"this_property": ["HSE06 single point with band energies (24 atoms, 18 k-points, bands at 8 k-points): 73 s on 16 vCPUs (Intel Xeon).", "r²SCAN+SOC single point with band energies (24 atoms, 36 k-points, with a search for the band edges over many further k-points): 78 s on 16 vCPUs (AMD EPYC).", "Together these used 40 vCPU-minutes.", "Of these, the runs added for a study of the band edges with spin–orbit coupling (methods run: r²SCAN+SOC) used 21 vCPU-minutes.", "A calculation may also rest on runs that weren't added for it."]}}